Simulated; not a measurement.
{"formula": "Pd6PtAg2", "space_group": "C2/m", "property": "orbital make-up of the electronic states", "method": {"name": "r²SCAN, with Löwdin's projections of the states", "program": "our DFT code", "known_error": "In our tests on 61 crystals, our DFT code and VASP agreed within 0.05 eV on a centre and 1 point on a share nine times in ten, but another choice of orbitals often changes a share by 10 to 60% of itself, and typically moves a centre by 0.1 eV, or by 0.3 for an early metal's d and 0.7 for a metal's p."}, "notes": ["Our DFT code projects the states on free atoms' orbitals, made orthogonal by Löwdin's method, and our own script averages over energy, so counts and shares are approximate.", "A shell's centre is the mean energy of the middle 80% of its filled states, over all its element's atoms, and its marks are the means around their 10% and 90% points. Its count includes its share of the bonds, so a formally empty shell has one too.", "Energies are from the Fermi level, and states are counted down to −12 eV. A shell may have gaps between its marks, so its centre is a mean and needn't be a level. Weight in a distant band can pull a mark far out, and the centre too.", "Densities of states are of both spins, and are converged to about 5%, except beside narrow peaks and in dips. Those at the Fermi level are averaged over about 0.1 eV, so beside a steep edge they take in its tail.", "The rest of the states lies in shells that aren't named, such as most elements' outer s, or in no orbital, as between the atoms. Most metals' empty p shells aren't projected on, so their neighbours' counts and shares take in part of that weight.", "These states are calculated without spin–orbit coupling, which would split Pt 5d.", "The remaining notes are on the crystal's structure and ground state.", "The magnetic orders were compared without spin–orbit coupling, which is strong on Pt, and can change which is lowest."], "caution": "The crystal's structure or ground state is in some doubt; see the notes after the results.", "values": {"filled_shells": {"Pd 4d": {"electrons_per_atom": 9.3, "centre_eV": -2.36, "lower_mark_eV": -4.7, "upper_mark_eV": -0.5}, "Pt 5d": {"electrons_per_atom": 9.0, "centre_eV": -2.88, "lower_mark_eV": -4.9, "upper_mark_eV": -0.4}, "Ag 4d": {"electrons_per_atom": 9.8, "centre_eV": -4.23, "lower_mark_eV": -5.4, "upper_mark_eV": -2.1}}, "states_at_the_fermi_level_per_eV_per_atom": 1.1, "mean_states_per_eV_per_atom_in_ranges_from_the_fermi_level": {"−1.5 to 0 eV": 1.67, "−0.3 to 0 eV": 1.57, "0 to 0.3 eV": 0.8, "0 to 1.5 eV": 0.38}, "shares_at_the_fermi_level_percent": {"Pd 4d": 74, "Pt 5d": 16, "Ag 4d": 2, "the rest": 7}, "states_at_the_fermi_level_per_eV_per_atom_of_its_element": {"Pd 4d": 1.23, "Pt 5d": 1.64, "Ag 4d": 0.11}}, "structure": {"cell": {"a": 8.809, "b": 3.948, "c": 8.404, "beta": 108.03}, "sites": [["Pd", "4i", 0.0039, 0, 0.672], ["Pd", "4i", 0.3299, 0, 0.109], ["Pd", "4i", 0.3396, 0, 0.7838], ["Pt", "2a", 0, 0, 0], ["Ag", "4i", 0.3327, 0, 0.4437]], "relaxed_in": "r²SCAN", "starting_structure": "a calculated one from the Alexandria database"}, "ground_state": {"method": "r²SCAN", "program": "our DFT code", "energy_above_hull_meV_per_atom": 20, "magnetic_order": "ferromagnetic", "kind_of_order_is_decided_in_this_method": false}, "notes_on_the_results": {"notes": ["Within 1.5 eV of the Fermi level the density of states, per eV and atom and averaged over about 0.1 eV, is highest (1.92) at −0.35 eV. Within 1.5 eV of the Fermi level it is lowest (0.24) at +0.85 eV.", "The remaining notes are on the crystal's structure and ground state.", "The magnetic order is undecided, since the lowest states are too close to rank with confidence. DFT often gives a metal weak moments that the real one lacks, so this one's may not be real.", "Spin–orbit coupling takes the ground state's largest spin moment from 0.43 to 0.22 μB."]}, "run_times": {"this_property": ["Our DFT code, r²SCAN single point with density of states (9 atoms, 500 k-points, 2,916-point k-mesh for the density of states, spin-polarised): 1.7 min on 16 vCPUs (AMD EPYC)."]}}